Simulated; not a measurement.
{"step": "SiH3OC(CH3)(CHC(CH3)(O))* → SiH2OC(CH3)(CHC(CH3)(O))* + H*", "face": "CoSi(100)", "about": "Part of a network of reactions for the thermal atomic layer deposition of CoSi on itself. The slab was cut from the crystal at rev-vdW-DF2's lattice (a = 4.419 Å), and is 7.5 Å thick, with its lowest 50% of atoms held and Co and Si outermost. In rev-vdW-DF2 it had the lowest surface energy, by only 1 to 3%, of 29 endings of 6 low-index faces that aren't polar, each in its smallest cell, at chemical potentials midway between those of the film's equilibria with its two neighbouring solids. In rev-vdW-DF2's tests of this slab with Cl, CO and an adatom, a finer k-mesh than the energies' moved an energy of adsorption by up to 0.008 eV (0.5%), a wider cell (where the site was the same) by 0.005 eV (0.3%), and more held layers by 0.01 eV (0.7%), where the percentages are of those energies' mean size. The clean slab has no moment in rev-vdW-DF2, but r²SCAN+rVV10 has a magnetic state that is 20 meV an atom lower, which isn't used.", "method": "Plane-wave PAW DFT in our DFT code. rev-vdW-DF2 made the structures and vibrations, from starts that learned potentials proposed, and r²SCAN+rVV10, optB88-vdW and RPBE are single points on those structures. optB88-vdW is close kin to rev-vdW-DF2, so their agreement shows little, and RPBE has no dispersion, so it binds large fragments too weakly. A star marks what is adsorbed. Each fragment is alone in its cell on a clean face, where a film that grows is crowded and rough. Energies are electronic, with no zero-point energy unless they say so. The slab is Co48Si48, with its lowest 48 atoms held, in a cell of 1.17 nm² by 25 Å, with a dipole correction. Its k-mesh is 2×2 shifted for structures and 3×3 for energies, which are extrapolated from a Gaussian smearing of 0.2 eV. Each energy had a search for lower electronic states. rev-vdW-DF2's also tested for a magnet, and the other methods have spin only where it found one. Wavenumbers are with the slab held still, so by the reduced mass the stretch of a bond to one of its atoms is too low, by up to about half where that atom is much the lighter. Reactants and products are each at their lowest found, and apart, from runs that aren't among those timed here. For a metal complex that any cycle doses, a whole silane, H2, O2, O3 and N2O, that is only among the forms in which it lands from the gas. Free molecules and solids were relaxed in rev-vdW-DF2 too, in cells and meshes of their own, and each method has one cutoff for them and the slab. Atoms count as bonded within 1.22 times the sum of their covalent radii plus 0.1 Å, and hollows of different stacking aren't told apart.", "search": "The learned potential PET-MAD began 18 scans and 40 guesses with the bonds half made, and refined the lowest, which it also tried at 24 other places. Another learned potential climbed from 32 copies of the lowest tops. DFT tried 3 of the lowest paths, and a lower one may exist. Moves between sites and conformers are taken to be faster than the step. One calculator jumped between all these structures, which is the likely cause of any warning on its trajectory's energy.", "known_errors": ["Against 15 barriers of small molecules on Ru, Rh, Ir and NiAl, derived from measurements (three are those of functionals that match molecular beams, one of them RPBE), the mean absolute error was 0.41 eV (46% of the mean size) in rev-vdW-DF2, 0.50 (55%) in r²SCAN+rVV10, 0.35 (39%) in optB88-vdW and 0.16 (18%) in RPBE. On average rev-vdW-DF2 put the 7 from the gas 0.56 eV (77%) too low, the 5 splittings on the surface 0.29 eV (31%) too low and the 3 recombinations 0.28 eV (22%) too high. In rev-vdW-DF2, 29 differences between them of over 0.2 eV (0.87 on average) were 58% off, and 86% had the right sign. So rev-vdW-DF2 missed our pass mark (0.2 eV and 25%, with differences under 50% off and 85% right in sign). RPBE met it. Trends between faces are barely tested. No measured case had a halogen, a precursor or a large ligand, or was on Mo or a silicide.", "A random 162 steps were searched again on PET-MAD alone, about three times as hard and from another seed. In rev-vdW-DF2 its top was over 0.1 eV lower (about 14% of a typical barrier) in 24, and that much higher in 11. Only 10 of the lower ones were converged saddles that lead to the products, and those were at most 0.5 eV lower.", "As a test of the program alone, VASP made r²SCAN+rVV10 single points on the same structures for 1099 steps of smaller fragments without spin. Its barriers differed from our DFT code's by a mean 0.004 eV (0.6% of their mean size), and by at most 0.03."], "outcome": "The top is a saddle that was converged on DFT's forces, with a negative curvature along its mode. DFT relaxations from its two sides gave the structures before and after it. Those could stop at 0.05 eV/Å, so either may be a shelf and no true minimum.", "top_above_the_reactants_eV": {"rev-vdW-DF2": 0.18, "r²SCAN+rVV10": 0.22, "optB88-vdW": 0.22, "RPBE": 0.12, "range": "0.10 eV, 54% of their mean size (0.04 eV without RPBE)"}, "top_above_the_free_molecule_eV": {"rev-vdW-DF2": -2.72, "r²SCAN+rVV10": -3.08, "optB88-vdW": -2.62, "RPBE": -0.9, "range": "2.18 eV, 94% of their mean size (0.46 eV without RPBE)", "signs": "agree"}, "reaction_energy_eV": {"rev-vdW-DF2": -0.45, "r²SCAN+rVV10": -0.49, "optB88-vdW": -0.29, "RPBE": -0.39, "range": "0.20 eV, 49% of their mean size (0.20 eV without RPBE)", "signs": "agree"}, "rates": {"about": "By transition-state theory, at kT/h over the highest in free energy of the top and the two sides, with no tunnelling, diffusion or count of equivalent paths. Where two fragments meet, a constant is per site, and is to be multiplied by both coverages. The adsorbate's atoms vibrate harmonically on a rigid slab, with imaginary modes and those under 50 cm⁻¹ raised to that, which understates the entropy of what is loosely bound.", "°C": [200, 300, 400], "forward": {"rev-vdW-DF2_zero_point_change_to_the_top_eV": -0.04, "rev-vdW-DF2_prefactor_over_the_top_at_300_°C_per_s": "7.5e+12", "log10_rate_constant_per_s": {"rev-vdW-DF2": [11.4, 11.7, 11.9], "r²SCAN+rVV10": [10.9, 11.3, 11.6], "optB88-vdW": [11.0, 11.3, 11.6], "RPBE": [12.0, 12.2, 12.4], "range": [1.1, 0.9, 0.8], "range_without_RPBE": [0.5, 0.4, 0.3]}}, "backward": {"rev-vdW-DF2_zero_point_change_to_the_top_eV": -0.01, "rev-vdW-DF2_prefactor_over_the_top_at_300_°C_per_s": "6.8e+13", "log10_rate_constant_per_s": {"rev-vdW-DF2": [7.2, 8.4, 9.3], "r²SCAN+rVV10": [6.3, 7.7, 8.6], "optB88-vdW": [8.5, 9.5, 10.2], "RPBE": [8.5, 9.5, 10.2], "range": [2.2, 1.8, 1.6], "range_without_RPBE": [2.2, 1.8, 1.6]}}, "from_the_gas": {"about": "Of an ideal gas that is trapped at every collision, and then either leaves or takes this step, on 15 sites a nm².", "collisions_per_site_and_s_at_10_Pa": [7100.0, 6400.0, 5900.0], "log10_chance_per_collision": {"rev-vdW-DF2": [0.0, 0.0, 0.0], "r²SCAN+rVV10": [0.0, 0.0, 0.0], "optB88-vdW": [0.0, 0.0, 0.0], "RPBE": [0.0, 0.0, -0.3], "range": [0.0, 0.0, 0.3], "range_without_RPBE": [0.0, 0.0, 0.0]}}}, "in_rev-vdW-DF2": {"apart": {"SiH3OC(CH3)(CHC(CH3)(O))*": "C to 1 Co (×2); O to 1 Si; Si to 1 Co; H to 1 Co", "SiH2OC(CH3)(CHC(CH3)(O))*": "C to 1 Co and 1 Si; O to 1 Si; C to 1 Co; C to 1 Si; Si to 2 Co and 2 Si; H to 1 Co", "H*": "H to 1 Co and 1 Si"}, "along_the_path": {"before": {"eV_against_the_top_on_the_structures_mesh": -0.17, "parting_Si15–H17_Å": 1.88, "bonded": "C to 1 Co (×2); O to 1 Si; Si to 1 Co; H to 1 Co"}, "top": {"eV_against_the_top_on_the_structures_mesh": 0.0, "parting_Si15–H17_Å": 2.43, "bonded": "C to 1 Co (×2); O to 1 Si; Si to 1 Co; H to 1 Co"}, "after": {"eV_against_the_top_on_the_structures_mesh": -0.02, "parting_Si15–H17_Å": 2.63, "bonded": "C to 1 Co (×2); O to 1 Si; Si to 1 Co; H to 2 Co"}}, "at_the_top": {"bonds_to_the_slab_Å": {"C5–Co(s)": [2.08], "O6–Si(s)": [1.71], "C7–Co(s)": [2.1], "Si15–Co(s)": [2.23], "H17–Co(s)": [1.54]}, "own_bonds_Å": {"C1–C5": 1.51, "C5–O6": 1.42, "C5–C7": 1.45, "C7–C9": 1.41, "C9–C10": 1.49, "C9–O14": 1.32, "O14–Si15": 1.76, "Si15–H16": 1.5, "Si15–H18": 1.51}, "bader_charge_e": -0.88, "bader_charges_e": {"C1": 0.04, "C5": 0.37, "O6": -1.29, "C7": -0.12, "C9": 0.66, "C10": 0.03, "O14": -1.33, "Si15": 2.07}, "work_function_eV": {"clean": 4.79, "with_it": 4.41}, "d_band_centre_of_the_bonded_atoms_when_clean_eV": -1.05, "largest_move_of_a_slab_atom_Å": 0.27, "wavenumbers_cm-1": "343i 65 94 109 136 138 156 183 201 209 282 299 313 338 392 434 442 443 502 530 550 623 654 726 773 805 869 887 939 964 990 999 1007 1080 1263 1288 1322 1351 1356 1392 1396 1414 1433 1468 1711 2010 2114 2908 2939 2958 2989 3046 3058 3090", "structure_Å": "C1 0.00 0.00 2.67; H2 -0.33 0.28 3.69; H3 0.80 -0.75 2.74; H4 -0.86 -0.47 2.17; C5 0.39 1.25 1.93; O6 -0.75 2.08 1.80; C7 1.60 2.02 2.12; H8 1.45 3.10 2.08; C9 2.89 1.64 2.57; C10 3.36 0.31 3.05; H11 4.34 0.08 2.60; H12 2.67 -0.51 2.82; H13 3.50 0.36 4.14; O14 3.82 2.56 2.71; Si15 3.99 4.23 2.19; H16 5.00 4.65 3.21; H17 5.88 4.71 0.74; H18 2.69 4.84 2.68; Co(s) 1.48 1.29 0.16; Si(s) -0.81 2.44 0.13; Co(s) 4.53 4.42 0.03"}}, "doubts": ["Some of these results are doubtful; see the notes after them."], "notes_on_the_results": {"doubts": ["On PET-MAD the molecule broke as it landed in 48 of 112 tries, so it probably also has a faster way to split than this one."]}, "run_times": ["a search for a fragment's poses with the learned potential PET-MAD (114 atoms): 2,193 s on 16 vCPUs (AMD EPYC).", "a search for a step's saddles with the learned potential PET-MAD (114 atoms): 1,307 s on 16 vCPUs (AMD EPYC).", "rev-vdW-DF2 search for a saddle and its ends in our DFT code, with the learned potential PET-MAD choosing the steps (114 atoms): 823 s on 16 vCPUs (AMD EPYC).", "rev-vdW-DF2 relaxation of a slab in our DFT code (96 atoms): 26 s on 16 vCPUs (AMD EPYC).", "rev-vdW-DF2 single point on a slab in our DFT code, with a search for lower electronic states, 3 runs (96 to 114 atoms): 18 to 808 s each on 16 vCPUs (AMD EPYC).", "r²SCAN+rVV10 single point on a slab in our DFT code, with a search for lower electronic states, 2 runs (96 to 114 atoms): 158 to 173 s each on 16 vCPUs (AMD EPYC).", "optB88-vdW single point on a slab in our DFT code, with a search for lower electronic states, 2 runs (96 to 114 atoms): 42 to 85 s each on 16 vCPUs (AMD EPYC).", "RPBE single point on a slab in our DFT code, with a search for lower electronic states, 2 runs (96 to 114 atoms): 36 to 70 s each on 16 vCPUs (AMD EPYC).", "searches for saddles and their ends with a learned potential, and not DFT (114 atoms): 30 s on one shared H100.", "rev-vdW-DF2 force constants of an adsorbate by finite differences in our DFT code, 3 runs (114 atoms): 758 to 947 s each on 16 vCPUs (AMD EPYC)."]}